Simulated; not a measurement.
{"formula": "Ru2CrGa", "space_group": "P4/mmm", "property": "Mössbauer parameters", "of": {"nucleus": "99Ru"}, "method": {"name": "r²SCAN", "program": "dft", "known_error": "In our tests its isomer shifts missed 11 measured ones by 0.06 mm/s on average, of a range of 1.9."}, "notes": ["The parameters are for atoms at rest. Velocities are for the γ ray of 89.4 keV. The coupling is eQVzz, for the excited level's tabulated quadrupole moment Q of +231 mb (Stone, IAEA, INDC(NDS)-0833, 2021).", "The hyperfine field rests on the calculated magnetic order, leaves out its orbital and dipolar parts, which can be as large, and isn't given as a value. In our tests on two oxides, with parallel spins, it was 0.9 and 2.9 times the measured one.", "The isomer shift is against Ru metal, from the density at the nucleus by a straight line that is fitted to the measured shifts of 11 sites. Four of those are complex ions, which we calculated in salts of our own choice. We haven't compared this nucleus's calculated couplings with measured ones.", "The gradients are those of the magnetic state, whose order, uneven filling of the orbitals or slight distortion can give a site a gradient or an asymmetry that the structure's symmetry forbids.", "A range runs over a site's atoms, which the magnetic state makes differ.", "The remaining notes are on the crystal's structure and ground state.", "r²SCAN puts the magnetic metals Cr, Fe and Co too low in energy beside many of their compounds, so one that has been made can seem unstable, most of all where that element is among its competing phases.", "r²SCAN can give a metal moments that are too large, or that the real one lacks, and can choose the wrong order."], "caution": "The crystal's structure or ground state is in some doubt; see the notes after the results.", "structure": {"cell": {"a": 2.965, "c": 6.018}, "sites": [["Ru", "2g", 0, 0, 0.2458], ["Cr", "1c", 0.5, 0.5, 0], ["Ga", "1d", 0.5, 0.5, 0.5]], "relaxed_in": "r²SCAN", "starting_structure": "a calculated one from the Open Quantum Materials Database"}, "values": {"sites": {"Ru": {"isomer_shift_mm_per_s": -0.26, "quadrupole_coupling_mm_per_s": {"from": -0.17, "to": -0.15}, "Vzz_1e21_V_per_m2": {"from": -2.15, "to": -1.89}, "asymmetry": {"from": 0.13, "to": 0.24}, "Vzz_axis": "along c", "contact_hyperfine_field_T": null}}}, "ground_state": {"method": "r²SCAN", "program": "dft", "energy_above_hull_meV_per_atom": 16, "magnetic_order": "antiferromagnetic", "kind_of_order_is_decided_in_this_method": false}, "notes_on_the_results": {"notes": ["At Ru the calculation gives a contact hyperfine field of size 0.0 to 5.3 T.", "By Löwdin's projections, Ru's d orbitals hold 7.41 electrons, and dxy + dx²−y² − (dxz + dyz)/2 − dz² is −0.05, with z along the axis of Vzz. These counts move charge from anions to cations, so they compare only between sites with like neighbours, and to about 0.03 electron. A positive imbalance makes Vzz more positive, but uneven p orbitals, which aren't counted, often outweigh it.", "The remaining notes are on the crystal's structure and ground state.", "The crystal lies 16 meV per atom above another structure of this formula, one from the Materials Project in space group Fm-3m.", "The magnetic order is undecided, since the lowest states are too close to rank with confidence.", "In its magnetic order, a distortion shifts atoms by up to 0.02 Å, which is averaged out in the structure that is given."]}, "run_times": {"this_property": ["r²SCAN single point with electric field gradients, 2 runs (16 atoms, spin-polarised): 26 s (396 k-points) and 63 s (896 k-points) on 16 vCPUs (AMD EPYC).", "r²SCAN single point (16 atoms, 1,024 k-points, spin-polarised): 71 s on 16 vCPUs (AMD EPYC).", "Together these used 43 vCPU-minutes."]}}